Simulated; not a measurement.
{"formula": "HfTiNb", "space_group": "C2/m", "property": "electric field gradients and quadrupole couplings", "method": {"name": "r²SCAN", "program": "dft", "known_error": "In our tests on 74 crystals, 83 quadrupole couplings of various elements lay typically 10% from the measured ones, and within 25% four times in five, though small ones can be far off."}, "notes": ["The gradients are for atoms at rest. Vzz is the tensor's principal value of largest size. A coupling is the size of eQVzz/h, for the isotope's tabulated quadrupole moment Q (Stone, IAEA, INDC(NDS)-0833, 2021).", "Spin–orbit coupling is left out, which can move the gradients at and beside Hf. In our tests it moved some heavy elements' by next to nothing, and Bi's in Bi₂Se₃ by over half."], "caution": "Some of these results are doubtful; see the notes after them.", "values": {"sites": {"Hf": {"Vzz_1e21_V_per_m2": -12.1, "asymmetry": 0.74, "isotope": "177Hf", "quadrupole_coupling_size_MHz": 990, "highest_NQR_line_MHz": 200}, "Ti": {"Vzz_1e21_V_per_m2": 1.85, "asymmetry": 0.61, "isotope": "49Ti", "quadrupole_coupling_size_MHz": 11.0, "highest_NQR_line_MHz": 2.27}, "Nb": {"Vzz_1e21_V_per_m2": -6.21, "asymmetry": 0.31, "Vzz_axis": "at 84° to its shortest bond (to Ti)", "isotope": "93Nb", "quadrupole_coupling_size_MHz": 48.1, "highest_NQR_line_MHz": 7.95}}}, "structure": {"cell": {"a": 10.082, "b": 4.706, "c": 5.932, "beta": 124.72}, "sites": [["Hf", "4i", 0.1709, 0, 0.2619], ["Ti", "4i", 0.4667, 0, 0.2209], ["Nb", "4i", 0.1422, 0, 0.7426]], "relaxed_in": "r²SCAN", "starting_structure": "a calculated one from the Alexandria database"}, "ground_state": {"method": "r²SCAN", "program": "dft", "energy_above_hull_meV_per_atom": 69, "magnetic_order": "none"}, "notes_on_the_results": {"notes": ["By Löwdin's projections, Nb's d orbitals hold 4.61 electrons, and dxy + dx²−y² − (dxz + dyz)/2 − dz² is −0.02, with z along the axis of Vzz. These counts move charge from anions to cations, so they compare only between sites with like neighbours, and to about 0.03 electron. A positive imbalance makes Vzz more positive, but uneven p orbitals, which aren't counted, often outweigh it.", "At Hf and Ti, a coarser mesh of k-points may change the gradient by up to a quarter, or by 0.04 × 10²¹ V/m² where it is small."]}, "run_times": {"this_property": ["r²SCAN single point with electric field gradients, 2 runs (6 atoms): 11 s (1,600 k-points) and 28 s (3,456 k-points) on 16 vCPUs (AMD EPYC).", "r²SCAN single point (6 atoms, 864 k-points): 40 s on 4 vCPUs (Intel Xeon).", "Together these used 13 vCPU-minutes."]}}